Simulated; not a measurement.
{"formula": "Pd2Se3", "space_group": "Cmcm", "property": "Raman spectrum", "method": {"name": "harmonic modes at Γ, from force constants by displacements in r²SCAN+rVV10, and Born charges and Raman tensors by perturbation theory in r²SCAN, with Placzek's formula for a powder's areas at 532 nm and 300 K, off resonance", "program": "The DFT code, with our own scripts for the modes, their symmetries and their areas", "known_error": "In our tests on 40 insulators, half of 110 measured Raman lines were met within 1.4%, and nine in ten within 7%."}, "notes": ["Strongest means of largest area. Widths aren't calculated, and a narrow line may stand taller.", "Only a few kinds of bond are examined in naming a mode's motion, so it may also stretch others."], "caution": "Some of these results are doubtful; see the notes after them.", "structure": {"cell": {"a": 6.091, "b": 12.762, "c": 5.851}, "sites": [["Pd", "8d", 0.25, 0.25, 0], ["Se", "4c", 0, 0.1435, 0.25], ["Se", "8g", 0.1949, 0.4011, 0.25]], "relaxed_in": "r²SCAN+rVV10", "starting_structure": "a calculated one from the Open Quantum Materials Database"}, "values": {"lines_allowed_by_symmetry": 9, "strongest_line_cm-1": null, "strongest_line_percent_of_area": null, "strongest_line_efficiency_1e-9_per_cm_per_sr": null, "total_efficiency_1e-9_per_cm_per_sr": null, "lines": [{"frequency_cm-1": 85, "symmetry": "B1g", "area_percent_of_strongest": null, "kinetic_energy_and_motion": "Se 100%"}, {"frequency_cm-1": 139, "symmetry": "B3g", "area_percent_of_strongest": null, "kinetic_energy_and_motion": "Se 100%"}, {"frequency_cm-1": 144, "symmetry": "B2g", "area_percent_of_strongest": null, "kinetic_energy_and_motion": "Se 100%"}, {"frequency_cm-1": 167, "symmetry": "B1g", "area_percent_of_strongest": null, "kinetic_energy_and_motion": "Se 100%; stretches Pd–Se"}, {"frequency_cm-1": 172, "symmetry": "Ag", "area_percent_of_strongest": null, "kinetic_energy_and_motion": "Se 100%"}, {"frequency_cm-1": 179, "symmetry": "B3g", "area_percent_of_strongest": null, "kinetic_energy_and_motion": "Se 100%"}, {"frequency_cm-1": 204, "symmetry": "B1g", "area_percent_of_strongest": null, "kinetic_energy_and_motion": "Se 100%; stretches Pd–Se"}, {"frequency_cm-1": 207, "symmetry": "Ag", "area_percent_of_strongest": null, "kinetic_energy_and_motion": "Se 100%"}, {"frequency_cm-1": 257, "symmetry": "Ag", "area_percent_of_strongest": null, "kinetic_energy_and_motion": "Se 100%; stretches Se–Se"}], "optical_modes_by_where_symmetry_allows_them": {"Raman": "3Ag + 3B1g + B2g + 2B3g", "infrared": "4B1u + 5B2u + 5B3u", "neither Raman nor infrared": "4Au"}, "mean_electronic_permittivity": 12.75}, "ground_state": {"method": "r²SCAN+rVV10", "program": "dft", "energy_above_hull_meV_per_atom": 27, "magnetic_order": "none"}, "notes_on_the_results": {"notes": ["In r²SCAN+rVV10 the least direct gap is only 0.41 eV, under our limit of 0.7 eV, below which a response of third order depends strongly on the gap, and may not be converged. So the lines' areas are unsettled, and nothing that rests on them counts as a value.", "By the unsettled areas, the line of largest area, at 207 cm⁻¹ and of symmetry Ag, has an efficiency of 32931 × 10⁻⁹ per cm and steradian, and 56% of the area of all the lines. Together, they have 58727 × 10⁻⁹ per cm and steradian.", "In the vibration at 207 cm⁻¹, with the largest move of an atom taken as 0.1 Å, the first-order changes of length include +0.02 Å for Se–Se (2.37 Å long) and −0.07 to −0.05 Å for Pd–Se (2.44 to 2.51 Å long, and changing most at 2.44).", "For the three strongest lines by the unsettled areas, the sites with at least 15% of the kinetic energy are: Se2 (60%) and Se1 (40%) in the Ag line at 207 cm⁻¹; Se1 (59%) and Se2 (41%) in the Ag line at 172 cm⁻¹; Se2 (99%) in the Ag line at 257 cm⁻¹. An element's sites are numbered in the structure's order.", "With a least direct gap of only 0.41 eV in r²SCAN+rVV10, the Raman strengths are rough, and in our test a gap of 1.2 eV gave ZnO the wrong strongest line. They grow fast as a gap narrows, so any error in the gap shows in them, and a laser of 2.33 eV that is near the real gap, or above it, gives other strengths, by resonance.", "A separate calculation of its harmonic spectrum, by frozen waves, found no imaginary mode at its own wavevectors.", "The remaining notes are on the crystal's structure and ground state.", "In r²SCAN+rVV10, a gap as narrow as this crystal's is often half the real one, or less."]}, "run_times": {"this_property": ["r²SCAN+rVV10 finite-difference Γ-point phonons with their ground state (10 atoms, 200 k-points): 67 s on 16 vCPUs (AMD EPYC).", "r²SCAN DFPT permittivity and Born charges with their ground state (10 atoms, 200 k-points, further k-points of its own for the field's response): 64 s on 16 vCPUs (AMD EPYC).", "r²SCAN DFPT Raman tensors and χ⁽²⁾ with their ground state (10 atoms, 4×4×4 k-mesh, 7×7×7 k-mesh for the density and further k-points of its own for the field's response): 6.5 min on 16 vCPUs (AMD EPYC).", "Together these used 2.3 vCPU-hours."]}}